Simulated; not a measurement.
{"title": "A matched pair for the selective deposition of Si: SiH₄, with no inhibitor, on bare Si and on Si₃N₄", "precursor": "SiH₄ [silane]", "series": ["Selective deposition: each precursor, with no inhibitor, on two surfaces. The first is bare Si(100), with buckled dimers (p(2×2)), and the second is amorphous Si₃N₄ with 4.3 NH₂ and 4.3 NH per nm²", "Selective deposition: SiH₄ [silane], with no inhibitor, on two surfaces. The first is bare Si(100), with buckled dimers (p(2×2)), and the second is each member in turn"], "method": "Plane-wave PAW DFT, on periodic slabs. Learned potentials quenched any glass and proposed the poses and paths, and r²SCAN+rVV10 refined the lowest, so it gives the structures, bond lengths and charges. The other functionals' energies are single points on those structures, with hybrids only where the slab has a gap. A lower pose or path may exist, and only a few sorts of first reaction were searched.", "known_errors": "Such calculations failed our test of whether they predict a measured selectivity. A kinetic rule, which we fixed beforehand, turned their energies into a call of growth on one surface, on the other, or with no selectivity. It was right for 22 of 50 published cases (44%), where always saying “no selectivity” is right for 25. Of the 25 selective cases it got 6 and had 3 backwards, and it called 9 of the other 25 selective. Where all the functionals agreed it was right for 19 of 38. On 24 further cases it got 11, as does that same guess. This tests the slabs, the energies and that rule together, and says nothing of any one energy's accuracy. The simpler comparisons of rates that are given here weren't tested themselves, and neither they nor the methods' agreement should be read as a forecast of whether or where a film grows. Each surface is one small, ideal patch, which is taken to stay as it is. A rate is that of the most reactive site that was found, however scarce, so a face with few such sites can seem as reactive as one with many. Steps, grain boundaries, dirt, later reactions, the precursor's decomposition in the gas and the growth of nuclei are left out, so a ratio of first steps' rates isn't a film's selectivity. This method's transition states missed our check against measurements: r²SCAN+rVV10 put 18 of 19, mostly of small molecules on silicon and metals, lower against the gas than experiments do, and was off by 0.38 eV on average (76% of their mean size, or 3.7 decades in a rate at 250 °C), and rev-vdW-DF2 by 0.30 eV (59%). A second check judged r²SCAN+rVV10's mean errors by pass marks that we fixed beforehand. Its measurements are mostly of small molecules, and its desorptions mostly of weakly bound ones, near 200 K. The 55 free-energy barriers to desorption from metals were 22% off, mostly too high, which passes, but is no better than guessing one value for all (rev-vdW-DF2 was 30% off, mostly too low, and misses). Without Au and Ag r²SCAN+rVV10's error is 32%, which would miss. The 31 on bare oxides and graphite were 18% off, which passes (rev-vdW-DF2 was 29% off, and misses). The 20 prefactors of desorption were 1.5 decades off, mostly too high, which only just passes, but is no better than guessing one value for all. The 16 free-energy barriers to a first reaction on metals were 26% off, mostly too low, which misses (rev-vdW-DF2 was 26% off, mostly too low, and misses). The 14 free-energy barriers to a layer's decomposition on metals were 51% off, mostly too high, which misses, and is no better than guessing one value for all (rev-vdW-DF2 was 50% off, and misses). The worst was four times too high, in a perfect layer that left its fragments no free site, and 3 more layers gave no value. The 10 chances that a precursor reacts at a collision were 4.2 decades off, too high in 8, which misses, and is no better than guessing one value for all (rev-vdW-DF2 was 4.0 decades off, too high in 8, and misses). About half of those references are our estimates from the dose that saturates a face, whereas the calculation is for its best site. The 12 chances that H₂ or CH₄ reacts at a collision with a metal were 1.6 decades off, too high in 12, which passes (rev-vdW-DF2 was 1.0 decades off, too high in 10, and passes). The 43 full layers' densities were 27% off, which misses. On metals the outcome was right for 42 of 43 molecules that react on heating, and 18 of 27 that leave whole, which misses. Another 5 of its slowest cases hadn't ended. No rate was checked for a precursor of Mo, Ru or Hf, on a native oxide, or for any precursor on a layer. The Si₃N₄ slab isn't in its lowest form. The values here count from the slab as it was prepared, unless they say otherwise.", "definitions": "Energies are electronic ones, in eV, with no zero-point term. A binding energy, a top and a reaction energy count from the surface and the molecule apart, and are negative where they lie lower. A reaction's top is its highest saddle, or what stands in for one, and its products may lie higher still. Its barrier is that top above the whole molecule's bound state, as it's given. No barrier was searched between that state and the gas or a path's start, so the desorption barrier is taken as the binding's size. A reaction's values are those of the site where its path was followed, and its product may lie lower at another. A table of the fastest reaction's rates takes each method's own fastest at each temperature. A star marks what is bound to the surface, and ·H a molecule or ligand that has taken up a hydrogen.", "rates": {"about": "Rates are by transition-state theory, from each named method's energies on r²SCAN+rVV10's structures, with a value for each temperature. The spread is the range of the methods' logarithms. rev-vdW-DF2 and optB88-vdW are close kin, so their agreement shows little. Gases are ideal, with their translation, rigid rotation, symmetry number and spin. Calculated vibrations are r²SCAN+rVV10's harmonic ones, of the whole molecule and of the surface's light atoms that it engages. A small imaginary one counts as real, and any under 50 cm⁻¹ is raised to that. Estimated vibrations come from a rule of ours, which turns a gas's rigid motions into soft vibrations and is fitted to calculated ones, so their prefactors are only typical ones. On 919 calculated states, most of them outside that fit, it misses the free energy's thermal part by 12% on average (about 13-fold in a rate at 280 °C), and by far more with bulky ligands, so it's shifted to match a like calculated state where there is one. Every site is taken to cover 0.2 nm², to match the calculated one, to ignore its neighbours and to trap each molecule that strikes it while it's empty. Desorption follows from that by detailed balance. “At once” marks a constant over kT/h, about 10¹³ s⁻¹, where this theory fails and no spread is given. A reaction's rate is how fast an unreacted site is converted for good, if that were its only reaction. A product can fall back until its by-product leaves, or until a further step uses it up, which is assumed to take a second. Only the time that a site spends unreacted is counted, so a rate can exceed that step's. The rate includes the wait for a molecule, so it can't exceed the collisions, and methods that all reach that limit may still differ on the barrier. Tunnelling, other conformers and a weakly bound molecule's free gliding are left out, so the spread isn't the whole error. These are single steps on an ideal face, and not rates of growth.", "celsius": [400, 500, 600], "pressures_Pa": {"precursor": 10}}, "surfaces": {"bare Si": {"is": "bare Si(100), with buckled dimers (p(2×2))", "note": "The p(2×2) buckling stands in for the real face's closely related c(4×2).", "slab's_band_edges_from_the_vacuum_eV": {"r²SCAN+rVV10": {"highest_filled": -5.35, "lowest_empty": -4.9}, "HSE06-D3(BJ)": {"highest_filled": -5.51, "lowest_empty": -4.7}}}, "Si₃N₄": {"is": "amorphous Si₃N₄ with 4.3 NH₂ and 4.3 NH per nm²", "note": "This is one patch of 1.2 nm² of one glass, whose sites differ from each other and from other patches'. Its top has tetrahedra that share an edge, which may be unusually reactive.", "slab's_band_edges_from_the_vacuum_eV": {"r²SCAN+rVV10": {"highest_filled": -4.53, "lowest_empty": -0.76}, "HSE06-D3(BJ)": {"highest_filled": -5.15, "lowest_empty": -0.75}}}}, "precursor_on_the_clean_surfaces": {"bare Si": {"cell": "1.18 nm², 72 atoms before the gas, 2×2 k-points and 510 eV", "doubts": ["Scissions were searched for within a row of dimers. One across the trough between two rows is given only if a pose fell that way, and its top might be lower, as one molecule's was by 0.25 eV."], "whole_molecule": {"held_by": "one of its H, which bridges to the face's Si", "shortest_distances_Å": {"its H to the face's Si": 1.81}, "its_most_stretched_bond": "Si–H, by 6%", "binding_energy_eV": {"r²SCAN+rVV10": -0.43, "rev-vdW-DF2": -0.39, "optB88-vdW": -0.42, "HSE06-D3(BJ)": -0.57, "spread": "0.18 eV (42%)"}, "vibrations": "calculated", "desorption": {"log10_prefactor_per_second_at_500_C": 14.4, "log10_rate_constant_per_second": {"r²SCAN+rVV10": [12.2, 12.5, 12.7], "rev-vdW-DF2": [12.6, 12.8, 13.0], "optB88-vdW": [12.3, 12.6, 12.8], "HSE06-D3(BJ)": [11.2, 11.6, 11.9], "spread": [1.4, 1.2, 1.1]}}}, "fastest_reaction_by_r²SCAN+rVV10_at_500_C": {"equation": "SiH₄ → SiH₃* + H* (one of its paths)", "sort": "scission of its Si–H bond", "lengths_at_its_top_Å": {"Si–H, parting": 1.71, "Si–Si, forming": 2.8, "H–Si, forming": 1.61}, "barrier_eV": {"r²SCAN+rVV10": 0.25, "rev-vdW-DF2": 0.32, "optB88-vdW": 0.36, "HSE06-D3(BJ)": 0.32, "spread": "0.11 eV (44%)"}, "top_eV": {"r²SCAN+rVV10": -0.19, "rev-vdW-DF2": -0.06, "optB88-vdW": -0.06, "HSE06-D3(BJ)": -0.25, "spread": "0.19 eV (100%)"}, "reaction_energy_eV": {"r²SCAN+rVV10": -2.23, "rev-vdW-DF2": -1.99, "optB88-vdW": -2.07, "HSE06-D3(BJ)": -2.28, "spread": "0.29 eV (13%)"}, "vibrations": "calculated", "log10_prefactor_per_second_at_500_C": 12.2}, "log10_rate_of_the_fastest_reaction_per_site_per_second": {"r²SCAN+rVV10": [2.8, 2.6, 1.7], "rev-vdW-DF2": [1.9, 1.6, 0.4], "optB88-vdW": [1.9, 1.8, 0.8], "HSE06-D3(BJ)": [3.2, 3.0, 2.0], "spread": [1.3, 1.4, 1.6]}, "other_reactions": [{"equation": "SiH₄ → SiH₃* + H* (one of its paths)", "doubts": ["Some of these results are doubtful; see the notes after them."], "r²SCAN+rVV10": {"top_eV": 0.1, "reaction_energy_eV": -2.14}, "notes_on_the_results": {"doubts": ["Its reaction energy is that of a lower form of the product, to which no way was calculated."]}}]}, "Si₃N₄": {"cell": "1.16 nm², 105 atoms before the gas, 1×1 k-points and 510 eV", "whole_molecule": {"held_by": "no bond or hydrogen bond, going by distances", "shortest_distances_Å": {"its Si to the face's N": 2.92}, "bader_charge_of_the_bound_molecule_e": -0.02, "binding_energy_eV": {"r²SCAN+rVV10": -0.37, "rev-vdW-DF2": -0.35, "optB88-vdW": -0.44, "HSE06-D3(BJ)": -0.48, "ωB97M-V": -0.42, "spread": "0.13 eV (35%)"}, "vibrations": "calculated", "desorption": {"log10_prefactor_per_second_at_500_C": 14.3, "log10_rate_constant_per_second": {"r²SCAN+rVV10": [12.7, 12.9, 13.1], "rev-vdW-DF2": [12.9, 13.1, 13.2], "optB88-vdW": [12.2, 12.5, 12.7], "HSE06-D3(BJ)": [11.9, 12.2, 12.4], "ωB97M-V": [12.3, 12.6, 12.8], "spread": [1.0, 0.9, 0.8]}}}, "fastest_reaction_by_r²SCAN+rVV10_at_500_C": {"equation": "N–H* + SiH₄ → N–SiH₃* + H₂", "doubts": ["Some of these results are doubtful; see the notes after them."], "sort": "exchange of its H with the face's N–H", "lengths_at_its_top_Å": {"N–H, parting": 1.03, "Si–H, parting": 1.53, "H–H, forming": 1.71, "Si–N, forming": 1.98}, "barrier_eV": {"r²SCAN+rVV10": 1.46, "rev-vdW-DF2": 1.44, "optB88-vdW": 1.51, "HSE06-D3(BJ)": 1.46, "ωB97M-V": 1.59, "spread": "0.15 eV (10%)"}, "top_eV": {"r²SCAN+rVV10": 1.09, "rev-vdW-DF2": 1.1, "optB88-vdW": 1.07, "HSE06-D3(BJ)": 0.98, "ωB97M-V": 1.17, "spread": "0.19 eV (17%)"}, "reaction_energy_with_the_by_product_in_the_gas_eV": {"r²SCAN+rVV10": -0.58, "rev-vdW-DF2": -0.58, "optB88-vdW": -0.67, "HSE06-D3(BJ)": -0.63, "ωB97M-V": -0.61, "spread": "0.09 eV (16%)"}, "desorption_barrier_of_the_by_product_eV": {"r²SCAN+rVV10": 0.08, "rev-vdW-DF2": 0.09, "optB88-vdW": 0.11, "HSE06-D3(BJ)": 0.11, "ωB97M-V": 0.1, "spread": "0.03 eV"}, "vibrations": "calculated", "log10_prefactor_per_second_at_500_C": 10.9, "notes_on_the_results": {"doubts": ["Its saddle is very loose, or another motion's."]}}, "log10_rate_of_the_fastest_reaction_per_site_per_second": {"r²SCAN+rVV10": [-7.9, -6.8, -5.9], "rev-vdW-DF2": [-8.0, -6.9, -6.0], "optB88-vdW": [-7.8, -6.7, -5.8], "HSE06-D3(BJ)": [-7.1, -6.1, -5.3], "ωB97M-V": [-8.5, -7.3, -6.4], "spread": [1.4, 1.2, 1.1]}}}, "comparison": {"about": "These are calculated steps on ideal slabs, and no forecast of whether or where a film grows, even where the methods agree. A rule that we built on such steps called 22 of 50 published cases of selective deposition rightly (44%), where always saying “no selectivity” gets 25. What follows comes from the same states as the rates above. The precursor's uptake is how often an empty site gains it for at least a second. Where the bound molecule stays that long, every collision is assumed to count, less any that a calculated saddle before that state turns back. Otherwise it's the collisions times the chance of its likeliest reaction that leaves its central atom there. It has a range where a product can fall back or carry that atom off, or where the whole molecule, if it ignored its neighbours, would fill most sites but leaves within a second, as the further step that uses that state up takes a second or no time. Where r²SCAN+rVV10 has a by-product leave within that second, its calculated exit is the further step, and gives no range.", "log10_of_the_precursor's_uptake_on_bare Si_over_that_on_Si₃N₄": {"r²SCAN+rVV10": [10.7, 9.4, 7.6], "rev-vdW-DF2": [9.9, 8.4, "6.4 to 7.9"], "optB88-vdW": [9.7, 8.4, "6.6 to 7.7"], "HSE06-D3(BJ)": [10.3, 9.1, 7.3], "spread": [1.0, 1.0, 1.2]}, "at_500_C": "By r²SCAN+rVV10, on bare Si the precursor is taken up by reacting (SiH₄ → SiH₃* + H* (one of its paths)), at about 10^3 s⁻¹. On Si₃N₄ the precursor is taken up by reacting (N–H* + SiH₄ → N–SiH₃* + H₂), at about 10^-7 s⁻¹. On Si₃N₄ that reaction may have an easier way than the one that is given, so the rate may be too low. Its calculated uptake is at least tenfold faster on bare Si by all 4 methods."}, "run_times": {"about": "Measured hours of all the calculations that this pair draws on, most of which other records share. A card is a GPU.", "programs": ["dft", "dft", "PET-MAD-S 1.6.0", "simple-dftd3 1.7"], "r²SCAN+rVV10": {"core_hours": 70.51}, "rev-vdW-DF2": {"core_hours": 4.13}, "optB88-vdW": {"core_hours": 4.2}, "HSE06-D3(BJ)": {"core_hours": 13.0}, "ωB97M-V": {"core_hours": 9.85, "card_hours": 0.01}, "searches, and other runs": {"core_hours": 37.91, "card_hours": 0.04}}}